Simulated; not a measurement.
{"formula": "ZnNiCr4Se8", "space_group": "F-43m", "property": "magnetic moments under pressure", "method": {"name": "r²SCAN, from cells of slightly less and more volume with the shape and atoms relaxed, at 0 K", "program": "dft", "known_error": "In our tests of r²SCAN on three strongly magnetic metals, the net moment's fall with pressure was within 12% of the measured one in two of them, but three times too small in YFe₂, and in 29 crystals whose d ln m/d ln V was 1 or more, another meta-GGA found no magnetic order in half, and typically differed by a factor of two in the rest."}, "notes": ["The remaining notes are on the crystal's structure and ground state.", "r²SCAN can give a metal moments that are too large, or that the real one lacks, and can choose the wrong order."], "caution": "The crystal's structure or ground state is in some doubt; see the notes after the results.", "structure": {"cell": {"a": 10.467}, "sites": [["Zn", "4a", 0, 0, 0], ["Ni", "4c", 0.25, 0.25, 0.25], ["Cr", "16e", 0.6242, 0.6242, 0.6242], ["Se", "16e", 0.3822, 0.3822, 0.3822], ["Se", "16e", 0.8656, 0.8656, 0.8656]], "relaxed_in": "r²SCAN", "starting_structure": "a calculated one, made by putting other elements into a structure from the Materials Project or the Crystallography Open Database and relaxing it with the learned potential PET-OMat"}, "values": {"log_moment_slope_with_log_volume": 0.51, "hydrostatic_bulk_modulus_GPa": 75.9}, "ground_state": {"method": "r²SCAN", "program": "dft", "energy_above_hull_meV_per_atom": 5, "magnetic_order": "ferrimagnetic"}, "notes_on_the_results": {"notes": ["With 2% less and more volume (steps of 0.02 in ln V), and the shape and atoms relaxed, in the same magnetic order, the pressure changes by +1.58 and −1.46 GPa, which is a bulk modulus of 75.9 GPa.", "The integral of the spin density's size, which is 1.12 μB per atom, changes by −1.02% when squeezed and by +1.02% when stretched, so d ln m/d ln V is 0.51. The net moment doesn't change.", "The remaining notes are on the crystal's structure and ground state.", "A distortion to a lower symmetry strains the crystal by up to 1.5% and shifts atoms by up to 0.07 Å, which is averaged out in the structure that is given.", "The ground state's bands, in r²SCAN, touch or overlap only slightly, and that functional can close a real gap."]}, "run_times": {"this_property": ["r²SCAN relaxation in a fixed cell, 6 runs (28 atoms, 150 k-points, spin-polarised): from 3.8 min (1 step) to 8.0 min (5 steps) on 16 vCPUs (AMD EPYC), summing to 35 min."]}}